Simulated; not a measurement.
{"formula": "YVSe4", "space_group": "P-1", "property": "band gap", "method": {"name": "HSE06, without phonons or spin–orbit coupling, but for the values that name the coupling", "program": "dft", "known_error": "We have no test on such crystals, and in our tests on other compounds of early transition metals HSE06 was usually wider than the measured gap, mostly an edge of absorption, by 0.4 to 1.0 eV."}, "notes": ["HSE06's band edges were sought on its k-mesh, at points where the ground state's bands lie at or near their edges, and where its own levels pointed to a narrower gap. So a place that symmetry doesn't fix is usually taken from those bands, and is only rough.", "Coordinates of k are in the reciprocal axes of the conventional cell."], "values": {"band_gap_eV": 1.76, "gap_type": "indirect", "valence_top_at": "near k = (0.44, 0, −0.17)", "conduction_bottom_at": "zone-boundary point k = (0, 0, 0.5)", "least_direct_gap_eV": 1.9, "least_direct_gap_at": "near k = (0.17, 0.05, 0.34)", "band_gap_with_spin_orbit_eV": 1.75}, "structure": {"cell": {"a": 6.688, "b": 6.987, "c": 7.163, "alpha": 85.69, "beta": 90.3, "gamma": 81.68}, "sites": [["Y", "2i", 0.2033, 0.1986, 0.0611], ["V", "2i", 0.2982, 0.7641, 0.8056], ["Se", "2i", 0.0749, 0.038, 0.7288], ["Se", "2i", 0.1039, 0.5242, 0.7706], ["Se", "2i", 0.4006, 0.7784, 0.1067], ["Se", "2i", 0.4362, 0.2524, 0.3828]], "relaxed_in": "r²SCAN+rVV10", "starting_structure": "a calculated one from the Open Quantum Materials Database"}, "ground_state": {"method": "r²SCAN+rVV10", "program": "dft", "energy_above_hull_meV_per_atom": 119, "band_gap_eV": 1.13, "magnetic_order": "none"}, "notes_on_the_results": {"notes": ["The gap with spin–orbit coupling is HSE06's, less the 0.01 eV that the coupling takes from the gap in r²SCAN on this structure."]}, "run_times": {"this_property": ["HSE06 single point with band energies (12 atoms, 48 k-points, bands at 8 k-points): 29 s on 32 vCPUs (AMD EPYC).", "r²SCAN single point (12 atoms, 36 k-points): 11 s on 4 vCPUs (AMD EPYC).", "r²SCAN single point (12 atoms, 140 k-points): 14 s on 16 vCPUs (AMD EPYC).", "r²SCAN single point with band energies, 2 runs (12 atoms, 36 k-points): 11 s (bands at 67 k-points) and 17 s (bands at 130 k-points) on 16 vCPUs (AMD EPYC).", "r²SCAN single point with band energies (12 atoms, 36 k-points, bands at 15 k-points): 17 s on 4 vCPUs (AMD EPYC).", "r²SCAN+SOC single point with band energies (12 atoms, 36 k-points, with a search for the band edges over many further k-points): 21 s on 16 vCPUs (AMD EPYC).", "Together these used 34 vCPU-minutes.", "Of these, the runs added for a study of the band edges with spin–orbit coupling (methods run: r²SCAN, r²SCAN+SOC) used 19 vCPU-minutes.", "A calculation may also rest on runs that weren't added for it."]}}